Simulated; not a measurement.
{"formula": "Cs2AcPu2O7", "space_group": "P1", "property": "band gap", "method": {"name": "HSE06, without phonons or spin–orbit coupling", "program": "dft", "known_error": "We have no test on such magnets, and in our tests on four magnetic dioxides of actinides HSE06 missed the measured gap by 0.3 eV on average."}, "notes": ["Whether the gap is direct is judged in the zone of the magnetic cell, which is twice as large as the crystal's primitive cell and folds its bands.", "Spin–orbit coupling, which is left out, splits a partly filled f shell, and may change this gap markedly.", "The remaining notes are on the crystal's structure and ground state.", "A partly filled 5f shell has several states in r²SCAN, and a calculation can end in one that is up to 0.1 eV per atom above the lowest, with another gap and another ranking of the magnetic orders. An order of the 5f electrons can distort a crystal far more here than it really does: in our tests it strained a cubic one by 3.5%.", "r²SCAN puts the filled 5f levels of plutonium too high and the empty ones too low, so the real gap may be much wider than r²SCAN's, as it was by 1.5 to 2 eV in our tests of three dioxides.", "r²SCAN can choose the wrong magnetic order, or give one to a crystal that really has none."], "caution": "The crystal's structure or ground state is in some doubt; see the notes after the results.", "structure": {"cell": {"a": 4.392, "b": 4.393, "c": 12.208, "alpha": 100.27, "beta": 100.22, "gamma": 90.02}, "sites": [["Cs", "1a", 0, 0, 0], ["Cs", "1a", 0.3891, 0.3881, 0.7743], ["Ac", "1a", 0.177, 0.1847, 0.3904], ["Pu", "1a", 0.6034, 0.6027, 0.2058], ["Pu", "1a", 0.7946, 0.7905, 0.5719], ["O", "1a", 0.1323, 0.6352, 0.251], ["O", "1a", 0.2849, 0.7818, 0.5459], ["O", "1a", 0.5125, 0.5135, 0.0327], ["O", "1a", 0.6421, 0.1301, 0.2516], ["O", "1a", 0.729, 0.7181, 0.402], ["O", "1a", 0.7964, 0.2792, 0.5458], ["O", "1a", 0.8683, 0.8686, 0.7374]], "relaxed_in": "r²SCAN", "starting_structure": "a calculated one from the Alexandria database"}, "values": {"band_gap_eV": 2.31, "gap_type": "indirect", "least_direct_gap_eV": 2.53, "band_gap_with_spin_orbit_eV": null}, "ground_state": {"method": "r²SCAN", "program": "dft", "energy_above_hull_meV_per_atom": 23, "band_gap_eV": 0.75, "band_gap_with_spin_orbit_eV": 0.53, "magnetic_order": "antiferromagnetic"}, "notes_on_the_results": {"notes": ["HSE06 with spin–orbit coupling isn't set up here for magnets. The change that the coupling makes in r²SCAN would leave a gap of 2.10 eV, but what it does to this partly filled shell there needn't hold in HSE06.", "The remaining notes are on the crystal's structure and ground state.", "The crystal's relaxation began in space group I4/mmm with 12 atoms in the primitive cell, and didn't keep that symmetry.", "The ground state's moments on plutonium are the spins alone, without the orbital moments that spin–orbit coupling brings. The real moments on plutonium, and their order, may be quite different, or they may vanish."]}, "run_times": {"this_property": ["HSE06 single point with band energies, 2 runs (24 atoms, 12 k-points, bands at 1 k-point, spin-polarised): 34 to 39 min each on 32 vCPUs (Intel Xeon).", "PBEsol+U single point, 2 runs (24 atoms, 8 k-points, spin-polarised): 50 to 84 s each on 4 vCPUs (Intel Xeon).", "PBEsol+U search for the lowest filling of the orbitals (24 atoms, 8 k-points, spin-polarised, light settings): 14 min on 4 vCPUs (Intel Xeon).", "Together these used 40 vCPU-hours."]}}